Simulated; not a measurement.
{"formula": "Ca2B5O9Cl·H2O", "space_group": "Cc", "property": "band gap", "method": {"name": "HSE06, without phonons or spin–orbit coupling, but for the values that name the coupling", "program": "dft"}, "notes": ["HSE06's band edges were sought on its k-mesh, at points where the ground state's bands lie at or near their edges, and where its own levels pointed to a narrower gap. So a place that symmetry doesn't fix is usually taken from those bands, and is only rough.", "Coordinates of k are in the reciprocal axes of the conventional cell."], "values": {"band_gap_eV": 7.21, "gap_type": "indirect", "valence_top_at": "near k = (0.63, 0, −0.25)", "conduction_bottom_at": "Γ", "least_direct_gap_eV": 7.3, "least_direct_gap_at": "Γ", "band_gap_with_spin_orbit_eV": 7.21}, "structure": {"cell": {"a": 6.302, "b": 11.331, "c": 11.432, "beta": 89.9}, "sites": [["Ca", "4a", 0, 0.0258, 0], ["Ca", "4a", 0.1592, 0.2507, 0.725], ["H", "4a", 0.1222, 0.482, 0.2654], ["H", "4a", 0.4043, 0.0367, 0.2378], ["B", "4a", 0.0422, 0.4655, 0.9948], ["B", "4a", 0.1693, 0.2648, 0.0604], ["B", "4a", 0.2016, 0.2571, 0.2853], ["B", "4a", 0.3059, 0.2011, 0.4871], ["B", "4a", 0.4814, 0.1871, 0.9495], ["O", "4a", 0.0561, 0.4519, 0.7268], ["O", "4a", 0.0881, 0.2212, 0.5163], ["O", "4a", 0.1064, 0.4239, 0.4656], ["O", "4a", 0.2032, 0.3872, 0.0162], ["O", "4a", 0.2608, 0.1786, 0.979], ["O", "4a", 0.2741, 0.253, 0.174], ["O", "4a", 0.336, 0.0708, 0.4962], ["O", "4a", 0.3589, 0.2387, 0.3669], ["O", "4a", 0.4424, 0.2627, 0.5709], ["O", "4a", 0.499, 0.2152, 0.8198], ["Cl", "4a", 0.0547, 0.0087, 0.7499]], "relaxed_in": "r²SCAN", "starting_structure": "a measured one from the Crystallography Open Database"}, "ground_state": {"method": "r²SCAN", "program": "dft", "energy_above_hull_meV_per_atom": 0, "band_gap_eV": 6.09, "magnetic_order": "none"}, "notes_on_the_results": {"notes": ["Spin–orbit coupling doesn't change the gap in r²SCAN on this structure, and so is taken not to change HSE06's."], "on_the_method": {"known_error": "In our tests on 19 crystals other than halides to which it gave over 6 eV, HSE06 missed the measured gap, mostly an edge of absorption, by 0.65 eV on average, and was usually too narrow."}}, "run_times": {"this_property": ["HSE06 single point with band energies (40 atoms, 18 k-points, bands at 5 k-points): 38 s on 16 vCPUs (AMD EPYC).", "r²SCAN+SOC single point with band energies (40 atoms, 24 k-points, with a search for the band edges over many further k-points): 1.9 min on 16 vCPUs (AMD EPYC).", "Together these used 40 vCPU-minutes.", "Of these, the runs added for a study of the band edges with spin–orbit coupling (methods run: r²SCAN+SOC) used 30 vCPU-minutes.", "A calculation may also rest on runs that weren't added for it."]}}